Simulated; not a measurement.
{"formula": "LaRh2Ge2", "space_group": "I4/mmm", "property": "surface energy and work function", "of": {"face": "(0 0 1)", "termination": "half a plane of La, with Ge at 1.37 Å beneath it as cut"}, "method": {"name": "r²SCAN on a slab", "program": "dft", "known_error": "In our r²SCAN tests, work functions were 0.2 eV too low on average and up to 0.7 (37 faces of 16 crystals), and five elements' mean surface energies within 21% of measurement; compounds' are untested."}, "notes": ["The surface stress is rough: in our test on one face of a metal, it went from 0.8 to 1.9 N/m with the mesh and the thickness.", "The cut leaves half of one plane on each side, and a face that ends in a whole plane can have very different values.", "The cut breaks 22.8 La–Ge (3.26 Å), 22.8 La–Rh (3.39 Å) and 5.7 Ge–Ge (2.74 Å) bonds per nm², for the two new faces together.", "The slab is bare and stoichiometric. A learned potential (PET-OMat) chose its cut and starting positions, from which r²SCAN relaxed it. A reconstruction may have been missed, and no other thickness was tried."], "caution": "The crystal's structure or ground state is in some doubt; see the notes after the results.", "values": {"surface_energy_J_per_m2": 1.2, "work_function_eV": 2.11, "tensile_surface_stress_averaged_over_directions_N_per_m": 0.7, "outer_atoms_move_out_from_slab_middle_A": {"La": -0.47}}, "structure": {"cell": {"a": 4.19, "c": 10.648}, "sites": [["La", "2a", 0, 0, 0], ["Rh", "4d", 0, 0.5, 0.25], ["Ge", "4e", 0, 0, 0.3714]], "relaxed_in": "r²SCAN", "starting_structure": "a calculated one from the Materials Project", "slab": {"atoms": 30, "thickness_A": 16.0, "surface_cell": {"a": 5.92, "b": 5.92, "gamma": 90.0}}}, "ground_state": {"method": "r²SCAN", "program": "dft", "energy_above_hull_meV_per_atom": 0, "magnetic_order": "none"}, "notes_on_the_results": {"notes": ["Another cut of this face gives 1.16 J/m², as the mean of its two sides.", "The remaining notes are on the crystal's structure and ground state.", "Learned potentials relaxed some other structures of this formula and put them higher, and DFT didn't calculate them, so one may still be lower."]}, "run_times": {"this_property": ["The learned potential PET-OMat, first guess at the structure, which DFT may not use (5 atoms): 9 s on 4 vCPUs (AMD EPYC).", "The learned potential PET-OMat, screening and relaxations of candidate slabs, 3 runs (at most 112 atoms): from 37 s (1 face) to 2.6 min (13 faces) on 16 vCPUs (AMD EPYC), summing to 4.0 min.", "r²SCAN relaxation in a fixed cell, 5 runs (cell with vacuum): from 16 s (15 atoms, 81 k-points, 5 steps) to 86 s (40 atoms, 36 k-points, 6 steps) on 16 vCPUs (AMD EPYC), summing to 4.7 min.", "r²SCAN single point, 4 runs: from 14 s (5 atoms, 13×13×13 k-mesh) to 76 s (5 atoms, 2,184 k-points) on 4 vCPUs (AMD EPYC), summing to 3.2 min.", "r²SCAN single point, 6 runs: from 22 s (10 atoms, 1,300 k-points) to 62 s (30 atoms, 91 k-points, cell with vacuum) on 16 vCPUs (AMD EPYC), summing to 4.5 min.", "Together these used 3.8 vCPU-hours.", "These runs were for 5 cuts of its faces together."]}}